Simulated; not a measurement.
{"material": "amorphous Zr₅₄Hf₃₈Ba₈ oxynitride with 50% N", "nominal_atomic_percent": {"Ba": 3.15, "Hf": 14.98, "N": 30.28, "O": 30.28, "Zr": 21.29}, "how_its_cells_were_made": "The learned potential PET-MAD-S 1.6 cooled 6 melts of about 99 atoms (starting temperature 4300 to 4500 K) at 95 to 290 K/ps, with its pressure corrected to DFT's, to 45% of their starting temperature, and then to 300 K in a few ps. VASP, in r²SCAN+rVV10 without spin, then relaxed each glass's atoms and volume at 0 K. Springs kept the hot anions from pairing. So fast a quench leaves more disorder than a real glass has, and the composition may really crystallise or unmix.", "cell": "Number 1 of 6. One cell's values scatter about the glass's.", "atoms_in_the_cell": {"Ba": 3, "Hf": 15, "N": 30, "O": 30, "Zr": 21}, "structure": {"method": "A learned potential's quench, last relaxed in r²SCAN+rVV10 by our DFT code.", "cubic_cell_side_angstrom": 11.02, "positions_angstrom": {"Ba": [[2.62, 5.36, 5.31], [4.57, 2.78, 2.46], [3.29, 0.9, 5.59]], "Hf": [[10.77, 3.26, 10.02], [6.34, 11.0, 7.79], [0.27, 2.79, 4.49], [5.76, 9.65, 4.48], [3.64, 0.33, 10.15], [9.13, 2.86, 1.86], [0.78, 10.95, 8.74], [8.71, 8.02, 4.25], [9.05, 0.5, 10.46], [9.19, 8.36, 0.44], [7.16, 1.99, 5.1], [6.62, 2.65, 10.51], [3.96, 9.53, 1.95], [8.02, 5.31, 9.46], [0.88, 8.11, 3.22]], "N": [[6.25, 4.91, 10.68], [5.07, 7.51, 0.43], [3.23, 0.19, 1.18], [1.41, 2.34, 10.99], [2.38, 7.35, 7.57], [2.36, 9.75, 9.66], [7.99, 3.52, 6.27], [10.62, 9.25, 4.67], [7.93, 6.31, 7.74], [2.15, 3.04, 3.9], [6.49, 7.75, 4.64], [10.57, 9.68, 7.64], [7.94, 0.71, 6.56], [10.69, 6.84, 7.1], [7.94, 7.16, 10.46], [5.25, 9.58, 6.52], [0.09, 1.83, 2.45], [1.62, 5.77, 2.57], [10.7, 7.56, 9.79], [8.23, 10.1, 3.79], [10.92, 10.38, 10.66], [5.15, 5.67, 2.7], [7.83, 9.89, 0.23], [7.36, 1.07, 9.26], [3.19, 4.51, 0.44], [4.18, 4.43, 8.42], [10.61, 4.4, 0.77], [8.82, 2.68, 10.79], [10.32, 1.44, 8.81], [5.07, 10.23, 9.35]], "O": [[9.17, 0.62, 1.51], [7.38, 9.14, 8.37], [0.09, 4.11, 5.99], [5.89, 0.72, 3.99], [2.45, 6.85, 10.3], [8.06, 4.73, 2.07], [4.64, 2.14, 10.42], [8.44, 8.55, 6.23], [10.43, 6.87, 3.88], [3.83, 9.77, 3.87], [10.69, 0.93, 5.19], [5.19, 7.49, 8.59], [8.43, 1.88, 3.59], [5.48, 1.78, 6.92], [5.68, 3.55, 4.87], [1.26, 4.29, 8.98], [2.46, 8.22, 1.68], [0.68, 10.06, 2.39], [10.27, 4.07, 3.34], [8.36, 7.39, 2.14], [5.91, 9.6, 2.23], [2.56, 1.33, 8.69], [6.78, 1.93, 1.38], [2.16, 10.08, 6.98], [10.87, 7.66, 1.41], [8.36, 5.92, 4.77], [7.01, 3.62, 8.66], [5.51, 5.8, 6.22], [2.04, 7.78, 4.76], [9.61, 4.3, 8.55]], "Zr": [[1.37, 3.83, 1.8], [7.28, 0.07, 2.2], [9.33, 7.97, 8.23], [1.01, 6.29, 8.67], [6.49, 7.67, 6.82], [3.58, 8.96, 8.05], [6.37, 5.57, 4.38], [10.18, 0.02, 3.37], [9.93, 5.76, 2.25], [3.34, 6.21, 1.6], [1.11, 0.63, 1.09], [9.47, 10.4, 6.12], [4.48, 5.96, 9.79], [5.71, 3.87, 7.1], [9.39, 5.13, 6.38], [6.33, 8.77, 10.21], [8.58, 2.29, 7.96], [0.97, 8.43, 6.35], [1.25, 8.46, 10.88], [6.62, 6.22, 1.23], [2.92, 3.26, 9.71]]}}, "density": {"method": "The volume that VASP's r²SCAN+rVV10 gave after the learned potential's quench.", "known_error": "It was 4% from the measured density (root mean square) in 45 oxide glasses and dense films.", "g_per_cm3": 7.33}, "thermal_conductivity": {"method": "Calculated by the harmonic theory of Allen and Feldman, in r²SCAN+rVV10 without spin, by our plane-wave PAW DFT code. That relaxed the cell's atoms again at its volume, to 0.003 eV/Å, and found its force constants by perturbation theory, at 500 eV and Γ. They were interpolated to 4×4×4 wavevectors, with the long-ranged forces of the Born charges. A mode's diffusivity sums its couplings to the others by the heat flux, and we gave that sum's delta function a Gaussian's standard deviation of 1.1 meV, which is four spacings of the lower half of the modes. The modes have Bose–Einstein statistics, and the structure is frozen at every temperature. Anharmonicity, the long free paths of sound waves, any electrons' heat and a film's interfaces are left out.", "known_error": "It usually reads low, and it failed its check on films. For about 55 bulk oxide glasses at room temperature, it gave a median 0.8 of the measured value, and 0.65 to 1.1 for eight in ten. About a quarter of those were measured as diffusivities, which we multiplied by our own heat capacities. For 19 oxide and nitride films the median was 0.8 too, but that range was 0.5 to 1.6, and it predicted the changes between one laboratory's films no better than assuming none. In–Zn and In–Ga–Zn oxides read 0.45 to 0.75, and no oxide of Hf or Zr could be checked. Other temperatures are nearly unchecked, and the cold values can be much lower still, as Si₃N₄'s was at 100 K.", "at_300_k_w_per_m_k": 0.814, "along_x_y_and_z_at_300_k_w_per_m_k": [0.806, 0.852, 0.784], "by_temperature_w_per_m_k": {"100 K": 0.398, "150 K": 0.553, "200 K": 0.67, "250 K": 0.754, "300 K": 0.814, "400 K": 0.889, "500 K": 0.93, "600 K": 0.954}}, "dielectric_response": {"method": "Perturbation theory in r²SCAN+rVV10 by our DFT code, on a shifted 2×2×2 mesh, with the ions' part from the harmonic modes at Γ. One soft mode can dominate that part in a cell.", "known_error": "These weren't themselves checked against measurements. In 356 oxide cells both constants were a median 2% above those of a method in VASP, whose static constant erred by about 25% against measured oxides. That one was 1.6 to 1.8 times too high for five of nine films with much La or Zr, and only 0.4 to 0.6 of the four highest measured constants, those of Nb₂O₅, SrTa₂O₆, LaLuO₃ and a bismuth borate.", "electronic_dielectric_constant": 6.25, "static_dielectric_constant": 30.0, "mean_born_charges_e": {"Ba": 2.94, "Hf": 4.8, "N": -3.41, "O": -2.76, "Zr": 4.96}}, "notes_on_the_results": {"remarks": ["1 of the 6 melts showed Bragg peaks at first, and ended amorphous only when cooled again, faster."]}, "run_times": ["r²SCAN+rVV10 relaxation, perturbation theory with a field and Allen–Feldman sums in our DFT code (99 atoms): 794 s on 16 vCPUs (AMD EPYC)."]}